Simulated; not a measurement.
{"defect": "Ga in place of Si", "place": "5.8 Å into the amorphous SiO₂ from interface 2, the N face, (000-1), of Al₀.₂₅Ga₀.₇₅N under SiO₂", "stack": "SiO₂ on the polar faces of Al₀.₂₅Ga₀.₇₅N", "series": ["Ga on the Si site of amorphous SiO₂ in a stack of SiO₂ on the polar faces of Al₀.₂₅Ga₀.₇₅N, by its depth at interface 2, the N face, (000-1), of Al₀.₂₅Ga₀.₇₅N under SiO₂"], "model": "The clean cell has 266 atoms and is 11.5 × 11.5 Å in the plane. It repeats 12 Å of Al₀.₂₅Ga₀.₇₅N and 13 Å of amorphous SiO₂, with no vacuum. In the plane the Al₀.₂₅Ga₀.₇₅N has r²SCAN's lattice constant of GaN (a = 3.184 Å). About a quarter of each plane's cations are Al, at random, but its band edges are an ordered alloy's. The film is one small, fully bonded network of about 2.3 g/cm³, which stands in for the glass. Interface 1 has nine Ga–O and three Al–O bonds to the film. Interface 2 has seven N–Si and four N–Ga bonds to the film, with four Ga atoms in the film beside it. Both faces' bonding was chosen by counting electrons, to fill every bond and to offset the crystal's polarisation. The cell has one threefold Al atom and three threefold O atoms. The cell began with the bonds of a model of SiO₂ on the polar faces of GaN. That is one of 48 networks that were annealed by switching bonds under a model of springs, with six H atoms on chosen sorts of site. The learned potential PET-MAD relaxed the lowest, and r²SCAN chose among eight for a low energy, a clean gap, a small field in the channel and a usual density. The cell was aged until 47 anneals and pushes with PET-MAD proposed nothing that r²SCAN put 0.01 eV lower. r²SCAN then relaxed its atoms and its period. A real interface has many local structures, and this is only one.", "method": "Plane-wave PAW DFT in our DFT code, with waves that fade out about a cutoff of 510 eV and end at 561, the one k-point (¼, ¼, ¼) and 0.01 eV of Gaussian smearing. The meta-GGA r²SCAN and the screened hybrid HSE06 each relaxed all the atoms, at a fixed lattice. The learned potential PET-MAD, which knows no charge, relaxed 48 starts near this site and proposed 11 forms. Rough neutral single points, and then the relaxed states' orbitals, suggested which charges could be stable with the Fermi level between about -0.8 and 5.3 eV on HSE06's scale below. No charge past ±4 was tried, nor past ±2 in a cell that differs from the clean one only by an O atom or an added H. r²SCAN relaxed the likeliest forms, and some that were built by rule, with the charge +3, +2, +1, 0 or −1. In each charge that it held, it also relaxed any new form among the lowest two that another learned potential found from those forms and 32 or more distortions. That search had two rounds, whose starts and forms are counted together, repeats included. The second had more and other distortions, and handed up to twice as many forms to r²SCAN. HSE06 relaxed the lowest of them and further starts, with the charge +3, +2, +1, 0 or −1. Each charge's lowest state was then solved again, in every functional, with a free spin and a search for lower electronic states. A charge counts only if it stays at the defect. Its periodic images are removed by this study's own solution of Komsa and Pasquarello's model, with a Gaussian charge and a fitted dipole between layers of calculated permittivity, lined up at the far atoms. As a check, HSE06 relaxed each state again in a cell of twice the area, without that search. A layer's band edges are calculated apart, in the same functional on a k-mesh, and lined up by the potential at its inner atoms. They are the bulk material's, and lack a thin layer's confinement, though a monolayer's are those of the lone sheet. A crystal's have r²SCAN's shift from spin–orbit coupling, which nothing else has, and a glass's lie in the tails of its bands. No energy has vibrations or temperature.", "known_errors": "Against 10 measured levels of dangling bonds at Si and SiC under SiO₂, HSE06 was 0.58 eV off on average (28% of the gap). That failed our check, as it did no better between like cases than predicting no change. On Si its +1/0 levels were on average 0.31 eV too low (28%), and its 0/−1 levels 0.13 eV too high (12%). On SiC those of a C adatom over a second-layer C, which may not be the measured centre, were 2.01 eV too high (62%). On the hollow site, which was tried afterwards, its +1/0 level was 0.43 eV too low (13%), and its 0/−1 level 0.92 eV too high (28%). Against 46 measured levels of main-group defects in bulk crystals, placed in the middle of such stacks' channels, HSE06 gave a value for 43, and was 0.13 eV off on average (7% of the gap). That missed our marks, but beat predicting no change between like cases. Against 24 measured levels of transition metals placed likewise, HSE06 was 0.18 eV off on average (13% of the gap). That passed our check. Against 9 measured levels in insulators, which are less surely assigned, HSE06 gave a value for 7, and was 0.54 eV off on average (8% of the insulator's calculated gap), mostly too low. That missed our marks, but beat predicting no change between like cases. Against 36 measured valence offsets at insulators, HSE06 was 0.73 eV off on average (36% of their size), mostly too low. That missed our marks, but beat predicting no change between like cases. HSE06's isotropic hyperfine couplings were a median of 22% from 9 measured ones. That missed our marks, but beat predicting no change between like cases. This stack's HSE06 barrier for holes from Al₀.₂₅Ga₀.₇₅N into amorphous SiO₂, at its (0001) face, is 2.27 eV (70%) under one laboratory's measurement. A 4×4 k-mesh moved r²SCAN's formation energies of seven defects by up to 0.03 eV (about 1%) in a stack on Si that is 12 Å wide, and a Si vacancy's by 0.18 eV (about 5%) in one of 11 Å. The search for forms had one round unless the method says two, and it can miss a lower one, above all in a glass. After one round, a harder search put some charge over 0.1 eV lower in r²SCAN in 18 of 70 random defects, by 0.55 eV on average (19% of those formation energies) and up to 1.3. After two, a third round did so in 8 of 50 others, by 0.47 eV on average (23% of those formation energies) and up to 1.0. A state with fewer than two unpaired electrons had our DFT code's light search for lower electronic states, and its standard one lowered none of 180 such states. In 139 defects, VASP's r²SCAN levels on the same structures differed by 0.02 eV on average (0.8% of the first layer's HSE06 gap).", "notes": ["In HSE06 these atoms have left their sites in the clean stack, by up to 3.4 Å: in charge +2, Ga267 and O210; in charge +1, O210. The energies and levels of such a charge include that rearrangement.", "In HSE06's charge +2 and +1 the stack's own anions have bonded to each other (O210–O218), which takes two holes. A level that makes such a bond may be the stack's own, and the search reaches it beside only some defects.", "A cell of twice the area moves HSE06's energy of charge +2 by +0.23 eV, so the values aren't converged to better than that.", "The defect may have further levels in its own layer's wider gap, since a charge whose orbital lies in the bands of Al₀.₂₅Ga₀.₇₅N can't be kept on it here."], "conventions": "Edges, levels and orbitals count from each functional's own valence edge of Al₀.₂₅Ga₀.₇₅N, where that layer comes nearest to the defect. A formation energy has the Fermi level there, and exchanges atoms with α-Ga and Si. A solid element has its r²SCAN structure, a dense k-mesh, and no spin unless it's Cr, Mn, Fe, Co or Ni. A hybrid's energy for a metal is a doubtful zero, as the program often warned there of an unstable state, and its search lowered Co and Ni by 0.1 to 0.3 eV an atom. Atoms keep their numbers in the clean stack. The near atoms' places count from the defect's centre, with z across the layers. Each is at its periodic image nearest that, so a bond may cross the cell's edge. An IAO charge is an atom's charge in our DFT code's intrinsic atomic orbitals. A distortion includes any shift of whole layers against each other, which so small a cell can exaggerate.", "the_site_in_the_clean_stack_in_HSE06": {"atoms": [{"atom": "Si199", "bonds_angstrom": ["O 1.614", "O 1.616", "O 1.634", "O 1.644"], "bond_angles_degrees": [103.2, 106.0, 108.0, 111.6, 113.5, 114.5], "iao_charge": 1.85}]}, "band_edges_eV": {"HSE06": {"Al₀.₂₅Ga₀.₇₅N": {"valence": 0.0, "conduction": 3.72}, "amorphous SiO₂": {"valence": -0.83, "conduction": 6.64}}, "HISS": {"Al₀.₂₅Ga₀.₇₅N": {"valence": 0.0, "conduction": 4.6}, "amorphous SiO₂": {"valence": -1.07, "conduction": 7.47}}, "TASK": {"Al₀.₂₅Ga₀.₇₅N": {"valence": 0.0, "conduction": 3.68}, "amorphous SiO₂": {"valence": -0.68, "conduction": 7.82}}, "r²SCAN": {"Al₀.₂₅Ga₀.₇₅N": {"valence": 0.0, "conduction": 2.9}, "amorphous SiO₂": {"valence": -0.57, "conduction": 5.79}}, "G₀W₀ from HSE06, in the bulk crystal, on HSE06's scale, with no like correction to the defect's levels": {"known_error": "G₀W₀'s edges aren't shown to be better than the hybrids'. It has no vertex terms or vibrations, its gap of Si is 1.41 eV, or 26% over the 1.12 measured at room temperature, and a start from r²SCAN made seven crystals' gaps 6 to 15% narrower.", "Al₀.₂₅Ga₀.₇₅N": {"valence": -0.83, "conduction": 3.65}}}, "lowest held charges as the Fermi level rises through the gap of Al₀.₂₅Ga₀.₇₅N": {"HSE06": ["+2", "+1", "−1"], "HISS": ["+2", "+1", "−1"], "TASK": ["0", "−1"], "r²SCAN": ["+2", "0", "−1"]}, "charge_transition_levels": [{"charges": "+2/+1", "eV": {"HSE06": 0.59, "HISS": 0.96, "TASK": -0.2, "r²SCAN": 0.07}, "against Al₀.₂₅Ga₀.₇₅N": {"in the gap": ["HSE06", "HISS", "r²SCAN"], "under the valence edge": ["TASK"]}, "in_HSE06": {"both_charges_can_be_the_lowest": true, "mass_weighted_distortion_angstrom_root_u": 18.0, "note": "The two charges differ in their bonds, so the distortion and any relaxation energy include that rebonding, which may have a barrier.", "from the edges of Al₀.₂₅Ga₀.₇₅N, eV": {"over_valence": 0.59, "under_conduction": 3.13}, "from the edges of amorphous SiO₂, eV": {"over_valence": 1.42, "under_conduction": 6.05}, "at the fixed atoms of charge +2": {"vertical_level_eV": 2.58, "relaxation_energy_eV": 1.99}, "eV in a cell of twice the area": 0.39}}, {"charges": "+2/0", "eV": {"HSE06": 0.75, "HISS": 1.11, "TASK": -0.11, "r²SCAN": 0.0}, "against Al₀.₂₅Ga₀.₇₅N": {"in the gap": ["HSE06", "HISS", "r²SCAN"], "under the valence edge": ["TASK"]}}, {"charges": "+1/0", "eV": {"HSE06": 0.91, "HISS": 1.25, "TASK": -0.02, "r²SCAN": -0.07}, "against Al₀.₂₅Ga₀.₇₅N": {"in the gap": ["HSE06", "HISS"], "under the valence edge": ["TASK", "r²SCAN"]}, "in_HSE06": {"both_charges_can_be_the_lowest": false, "mass_weighted_distortion_angstrom_root_u": 17.1, "that without the shift of the whole Al₀.₂₅Ga₀.₇₅N against the rest": 15.6, "note": "The two charges differ in their bonds, so the distortion and any relaxation energy include that rebonding, which may have a barrier.", "from the edges of Al₀.₂₅Ga₀.₇₅N, eV": {"over_valence": 0.91, "under_conduction": 2.81}, "from the edges of amorphous SiO₂, eV": {"over_valence": 1.74, "under_conduction": 5.73}, "eV in a cell of twice the area": 0.86}}, {"charges": "+1/−1", "eV": {"HSE06": 0.81, "HISS": 1.18, "TASK": 0.06, "r²SCAN": 0.12}, "against Al₀.₂₅Ga₀.₇₅N": {"in the gap": ["HSE06", "HISS", "TASK", "r²SCAN"]}, "in_HSE06": {"both_charges_can_be_the_lowest": true, "mass_weighted_distortion_angstrom_root_u": 18.4, "note": "The two charges differ in their bonds, so the distortion and any relaxation energy include that rebonding, which may have a barrier.", "from the edges of Al₀.₂₅Ga₀.₇₅N, eV": {"over_valence": 0.81, "under_conduction": 2.91}, "from the edges of amorphous SiO₂, eV": {"over_valence": 1.64, "under_conduction": 5.83}, "eV in a cell of twice the area": 0.8}}, {"charges": "0/−1", "eV": {"HSE06": 0.71, "HISS": 1.11, "TASK": 0.14, "r²SCAN": 0.31}, "against Al₀.₂₅Ga₀.₇₅N": {"in the gap": ["HSE06", "HISS", "TASK", "r²SCAN"]}, "in_HSE06": {"both_charges_can_be_the_lowest": false, "mass_weighted_distortion_angstrom_root_u": 3.2, "from the edges of Al₀.₂₅Ga₀.₇₅N, eV": {"over_valence": 0.71, "under_conduction": 3.01}, "from the edges of amorphous SiO₂, eV": {"over_valence": 1.54, "under_conduction": 5.93}, "at the fixed atoms of charge 0": {"vertical_level_eV": 2.35, "relaxation_energy_eV": 1.64}, "eV in a cell of twice the area": 0.73}}], "U = E(q+1) + E(q−1) − 2E(q), in eV, by q": {"+1": {"HSE06": 0.32, "HISS": 0.29, "TASK": 0.18, "r²SCAN": -0.14}, "0": {"HSE06": -0.2, "HISS": -0.14, "TASK": 0.16, "r²SCAN": 0.38}}, "charge_states": [{"charge": "+2", "formation_energy_eV": {"HSE06": 4.12, "HISS": 3.58, "r²SCAN": 5.45}, "in_HSE06": {"net_spin_moment_mu_B": 1, "atoms": [{"atom": "Ga267", "bonds_angstrom": {"O258": 1.744, "O237": 1.76, "O210": 1.978, "O239": 2.098}, "bond_angles_degrees": [78.8, 99.4, 102.9, 105.9, 123.1, 147.6], "iao_charge": 1.27}, {"atom": "O210", "bonds_angstrom": {"O218": 1.294, "Ga267": 1.978}, "bond_angles_degrees": [115.2], "iao_charge": -0.15, "iao_charge_in_the_clean_stack": -0.92}, {"atom": "O218", "bonds_angstrom": {"O210": 1.294, "Si203": 1.794}, "bond_angles_degrees": [111.7], "iao_charge": -0.21, "iao_charge_in_the_clean_stack": -0.92}, {"atom": "Ga137", "bonds_angstrom": {"N124": 1.872, "N132": 1.89, "N121": 1.932}, "bond_angles_degrees": [111.5, 112.8, 121.7], "iao_charge": 1.0, "iao_charge_in_the_clean_stack": 0.98}, {"atom": "O151", "bonds_angstrom": {"Si191": 1.605, "Ga140": 1.864}, "bond_angles_degrees": [135.5], "iao_charge": -0.85, "iao_charge_in_the_clean_stack": -0.82}, {"atom": "Ga142", "bonds_angstrom": {"N135": 1.882, "N121": 1.893, "N126": 1.897}, "bond_angles_degrees": [115.8, 115.9, 118.3], "iao_charge": 1.0, "iao_charge_in_the_clean_stack": 0.99}, {"atom": "O154", "bonds_angstrom": {"Si178": 1.605, "Al144": 1.767}, "bond_angles_degrees": [143.2], "iao_charge": -0.92, "iao_charge_in_the_clean_stack": -0.86}, {"atom": "Si183", "bonds_angstrom": {"O212": 1.602, "O249": 1.612, "O236": 1.613, "O158": 1.721}, "bond_angles_degrees": [100.4, 103.4, 106.0, 106.8, 113.3, 127.1], "iao_charge": 1.84, "iao_charge_in_the_clean_stack": 1.84}], "new_bonds_angstrom": {"O158–Si183": 1.72, "O210–O218": 1.29, "O210–Ga267": 1.98, "O237–Ga267": 1.76, "O239–Ga267": 2.1, "O258–Ga267": 1.74}, "broken_bonds_angstrom": {"Ga137–O151": 2.66, "Ga142–O154": 2.92, "Si183–O210": 5.87}, "largest_move_of_a_host_atom_angstrom": {"within 5 Å": 3.42, "beyond": 1.26}, "hirshfeld_spins": {"O210": 0.51, "O218": 0.42}, "hyperfine_couplings_MHz": [{"atom": "O210", "isotope": "O-17", "isotropic": -54.2, "principal_values": [-248.4, 40.4, 45.4]}, {"atom": "O218", "isotope": "O-17", "isotropic": -46.9, "principal_values": [-209.0, 31.8, 36.4]}, {"atom": "Ga267", "isotope": "Ga-69", "isotropic": -43.7, "principal_values": [-46.0, -45.5, -39.8]}, {"atom": "Si203", "isotope": "Si-29", "isotropic": 12.0, "principal_values": [10.5, 12.5, 13.0]}], "localised_orbitals": [{"eV": 1.33, "spin": "down", "filling": 0.0, "share_on_the_near_atoms": 0.95, "largest_shares": {"O210": 0.49, "O218": 0.41}}, {"eV": 4.56, "spin": "up", "filling": 0.0, "share_on_the_near_atoms": 0.75, "largest_shares": {"Ga267": 0.34, "O239": 0.09, "O258": 0.07, "O237": 0.06}}, {"eV": 4.6, "spin": "down", "filling": 0.0, "share_on_the_near_atoms": 0.62, "largest_shares": {"Ga267": 0.28, "O239": 0.07, "Ga142": 0.07, "O258": 0.06}}], "included_correction_for_periodic_images_eV": 0.42, "near_atoms_angstrom": {"Ga267": [-1.0, -0.93, -0.37], "O258": [0.53, -1.76, -0.41], "O210": [-0.76, 0.49, -1.73], "O237": [-1.33, -0.59, 1.32], "O218": [0.24, 1.28, -1.53], "Si200": [1.99, -2.39, -0.48], "O221": [-2.4, 2.05, -0.25], "O239": [-2.95, -0.76, -1.14], "Si188": [-2.57, 0.06, 2.09], "O215": [3.13, -1.21, -0.49], "Si203": [-0.06, 2.92, -2.19], "O240": [-2.4, 1.66, 2.23], "O224": [0.45, 3.72, -0.9], "Si187": [-2.36, 2.85, 1.17], "O257": [-3.93, -0.36, 1.3], "O212": [1.45, 3.6, 1.67], "O249": [2.51, 1.75, 3.11], "Si183": [2.85, 3.0, 2.16], "O236": [3.74, 2.98, 0.81], "Si178": [2.13, 2.42, -4.34], "O158": [3.76, 4.09, 3.12], "O154": [2.0, 2.69, -5.91], "Si191": [4.21, -4.59, -4.45], "Al144": [2.81, 2.43, -7.46], "Ga142": [-0.15, 3.17, -7.83], "N126": [1.15, 1.84, -8.23], "N135": [-1.94, 2.68, -8.12], "O151": [4.17, -4.8, -6.04], "N121": [0.29, 4.97, -8.2], "Ga140": [4.65, -3.8, -7.53], "N132": [3.33, 4.14, -8.14], "N124": [2.88, -4.17, -8.3], "Ga137": [2.1, 5.53, -7.8]}}, "change of HSE06's formation energy in a cell of twice the area, eV": 0.23, "higher_forms_without_the_electronic_search": {"HSE06": [{"eV_higher": 0.21, "net_spin_moment_mu_B": 1, "new_bonds_angstrom": {"O158–Si183": 1.72, "Si203–O210": 1.85, "O210–O218": 1.3, "O218–Ga267": 1.95, "O237–Ga267": 1.7, "O258–Ga267": 1.71}, "broken_bonds_angstrom": {"Ga137–O151": 2.73, "Ga142–O154": 2.91, "Si183–O210": 5.11, "Si203–O218": 2.64}}], "r²SCAN": [{"eV_higher": 0.05, "net_spin_moment_mu_B": 1, "new_bonds_angstrom": {"O158–Si183": 1.72, "Si203–O210": 1.75, "O210–O218": 1.39, "O218–Ga267": 1.86, "O237–Ga267": 1.72, "O258–Ga267": 1.73}, "broken_bonds_angstrom": {"Ga137–O151": 2.59, "Ga142–O154": 2.77, "Si183–O210": 4.91, "Si203–O218": 2.59}}]}}, {"charge": "+1", "formation_energy_eV": {"HSE06": 4.7, "HISS": 4.54, "r²SCAN": 5.52}, "in_HSE06": {"net_spin_moment_mu_B": 0, "atoms": [{"atom": "Ga267", "bonds_angstrom": {"O258": 1.741, "O237": 1.746, "O210": 1.797}, "bond_angles_degrees": [104.2, 121.2, 132.6], "iao_charge": 1.32}, {"atom": "Ga137", "bonds_angstrom": {"N124": 1.875, "N132": 1.895, "N121": 1.935}, "bond_angles_degrees": [110.8, 112.2, 120.2], "iao_charge": 1.0, "iao_charge_in_the_clean_stack": 0.98}, {"atom": "O151", "bonds_angstrom": {"Si191": 1.625, "Ga140": 1.887}, "bond_angles_degrees": [134.6], "iao_charge": -0.85, "iao_charge_in_the_clean_stack": -0.82}, {"atom": "Ga142", "bonds_angstrom": {"N135": 1.892, "N121": 1.898, "N126": 1.905}, "bond_angles_degrees": [114.3, 114.5, 118.0], "iao_charge": 1.01, "iao_charge_in_the_clean_stack": 0.99}, {"atom": "O154", "bonds_angstrom": {"Si178": 1.622, "Al144": 1.772}, "bond_angles_degrees": [135.4], "iao_charge": -0.92, "iao_charge_in_the_clean_stack": -0.86}, {"atom": "Si183", "bonds_angstrom": {"O212": 1.591, "O236": 1.609, "O249": 1.616, "O158": 1.732}, "bond_angles_degrees": [101.9, 106.2, 106.8, 107.6, 110.0, 123.8], "iao_charge": 1.83, "iao_charge_in_the_clean_stack": 1.84}, {"atom": "O210", "bonds_angstrom": {"O218": 1.448, "Ga267": 1.797}, "bond_angles_degrees": [109.5], "iao_charge": -0.45, "iao_charge_in_the_clean_stack": -0.92}], "new_bonds_angstrom": {"O158–Si183": 1.73, "O210–O218": 1.45, "O210–Ga267": 1.8, "O237–Ga267": 1.75, "O258–Ga267": 1.74}, "broken_bonds_angstrom": {"Ga137–O151": 2.64, "Ga142–O154": 2.75, "Si183–O210": 3.7}, "largest_move_of_a_host_atom_angstrom": {"within 5 Å": 1.39, "beyond": 0.64}, "included_correction_for_periodic_images_eV": 0.01, "near_atoms_angstrom": {"Ga267": [0.14, -0.37, 0.52], "O210": [0.49, 1.26, -0.13], "O218": [0.43, 1.22, -1.58], "O237": [-1.22, -0.66, 1.57], "O258": [1.12, -1.81, 0.7], "O221": [-2.4, 2.03, -0.28], "Si200": [2.27, -2.33, -0.29], "Si188": [-2.51, 0.09, 2.12], "O239": [-3.02, -0.65, -1.24], "Si203": [0.06, 2.76, -2.14], "O215": [3.32, -1.11, -0.43], "O240": [-2.31, 1.7, 2.22], "Si187": [-2.28, 2.86, 1.11], "O224": [0.53, 3.79, -0.97], "O257": [-3.83, -0.32, 1.28], "O212": [1.52, 3.63, 1.64], "O249": [2.48, 1.73, 3.12], "Si183": [2.87, 2.95, 2.14], "O236": [3.82, 2.79, 0.84], "Si178": [2.11, 2.46, -4.41], "O158": [3.78, 4.08, 3.1], "O154": [1.92, 2.82, -5.98], "Si191": [4.18, -4.56, -4.33], "Al144": [2.78, 2.44, -7.48], "Ga142": [-0.14, 3.16, -7.78], "N126": [1.13, 1.81, -8.24], "O151": [4.0, -4.75, -5.94], "N135": [-1.94, 2.68, -8.11], "Ga140": [4.61, -3.81, -7.46], "N121": [0.28, 4.96, -8.2], "N124": [2.87, -4.19, -8.29], "N132": [3.33, 4.14, -8.15], "Ga137": [2.08, 5.52, -7.76]}}, "change of HSE06's formation energy in a cell of twice the area, eV": 0.03, "higher_forms_without_the_electronic_search": {"HSE06": [{"eV_higher": 0.06, "net_spin_moment_mu_B": 0, "new_bonds_angstrom": {"O158–Si183": 1.73, "Si203–O210": 1.67, "O210–O218": 1.45, "O218–Ga267": 1.81, "O237–Ga267": 1.75, "O258–Ga267": 1.76}, "broken_bonds_angstrom": {"Ga142–O154": 2.71, "Si183–O210": 4.54, "Si203–O218": 2.64}}], "r²SCAN": [{"eV_higher": 0.51, "net_spin_moment_mu_B": 0, "new_bonds_angstrom": {"O158–Si183": 1.73, "Si203–O210": 1.6, "O210–Ga267": 1.74, "O218–O223": 1.48, "O237–Ga267": 1.74, "O258–Ga267": 1.74}, "broken_bonds_angstrom": {"Ga142–O154": 2.81, "Si183–O210": 4.5, "Si203–O223": 2.57}}, {"eV_higher": 0.56, "net_spin_moment_mu_B": 0, "new_bonds_angstrom": {"O158–Si183": 1.73, "O210–O258": 1.54, "O210–Ga267": 1.85, "O218–Ga267": 1.78, "O237–Ga267": 1.77, "O258–Ga267": 2.0}, "broken_bonds_angstrom": {"Si183–O210": 3.78}}]}}, {"charge": "0", "formation_energy_eV": {"HSE06": 5.61, "HISS": 5.79, "r²SCAN": 5.45}, "in_HSE06": {"net_spin_moment_mu_B": 1, "atoms": [{"atom": "Ga267", "bonds_angstrom": {"O258": 1.77, "O237": 1.787, "O218": 1.806, "O210": 2.018}, "bond_angles_degrees": [90.3, 101.5, 103.2, 106.4, 120.7, 128.8], "iao_charge": 1.25}, {"atom": "O210", "bonds_angstrom": {"Si183": 1.684, "Ga267": 2.018}, "bond_angles_degrees": [143.1], "iao_charge": -0.45, "iao_charge_in_the_clean_stack": -0.92}], "new_bonds_angstrom": {"O210–Ga267": 2.02, "O218–Ga267": 1.81, "O237–Ga267": 1.79, "O258–Ga267": 1.77}, "largest_move_of_a_host_atom_angstrom": {"within 5 Å": 0.32, "beyond": 0.13}, "hirshfeld_spins": {"O210": 0.78}, "hyperfine_couplings_MHz": [{"atom": "O210", "isotope": "O-17", "isotropic": -49.5, "principal_values": [-308.1, 78.7, 80.9]}, {"atom": "Ga267", "isotope": "Ga-69", "isotropic": -45.8, "principal_values": [-48.6, -44.9, -43.9]}, {"atom": "O249", "isotope": "O-17", "isotropic": -12.5, "principal_values": [-40.9, 1.6, 1.7]}, {"atom": "O218", "isotope": "O-17", "isotropic": -11.4, "principal_values": [-35.7, 0.6, 0.9]}], "localised_orbitals": [{"eV": 1.34, "spin": "down", "filling": 0.0, "share_on_the_near_atoms": 0.88, "largest_shares": {"O210": 0.76}}], "included_correction_for_periodic_images_eV": 0.0, "near_atoms_angstrom": {"Ga267": [0.0, 0.0, 0.0], "O258": [0.55, -1.67, -0.24], "O237": [-1.19, -0.15, 1.32], "O218": [0.04, 1.19, -1.36], "O210": [1.64, 0.85, 0.8], "Si200": [1.93, -2.42, -0.42], "Si188": [-2.58, 0.18, 2.0], "Si203": [-0.21, 2.63, -2.04], "O221": [-2.72, 2.02, -0.28], "O215": [3.13, -1.31, -0.44], "Si183": [2.2, 2.24, 1.58], "O239": [-3.23, -0.71, -1.32], "O212": [1.01, 3.3, 1.57], "O224": [0.18, 3.78, -0.94], "O240": [-2.72, 1.78, 2.22], "O257": [-3.88, -0.42, 1.22], "Si187": [-2.7, 2.91, 1.09]}}, "change of HSE06's formation energy in a cell of twice the area, eV": -0.01}, {"charge": "−1", "formation_energy_eV": {"HSE06": 6.32, "HISS": 6.91, "r²SCAN": 5.76}, "in_HSE06": {"net_spin_moment_mu_B": 0, "atoms": [{"atom": "Ga267", "bonds_angstrom": {"O258": 1.805, "O210": 1.819, "O237": 1.835, "O218": 1.843}, "bond_angles_degrees": [99.1, 105.2, 107.9, 110.0, 114.2, 120.0], "iao_charge": 1.23}], "new_bonds_angstrom": {"O210–Ga267": 1.82, "O218–Ga267": 1.84, "O237–Ga267": 1.83, "O258–Ga267": 1.8}, "largest_move_of_a_host_atom_angstrom": {"within 5 Å": 0.35, "beyond": 0.13}, "included_correction_for_periodic_images_eV": 0.2, "near_atoms_angstrom": {"Ga267": [0.2, 0.06, 0.08], "O237": [-1.17, -0.18, 1.28], "O258": [0.56, -1.68, -0.28], "O218": [-0.07, 1.1, -1.42], "O210": [1.65, 0.77, 0.91], "Si200": [1.93, -2.45, -0.41], "Si188": [-2.54, 0.14, 1.97], "Si203": [-0.23, 2.55, -2.03], "Si183": [2.16, 2.1, 1.58], "O221": [-2.75, 1.99, -0.29], "O215": [3.16, -1.38, -0.42], "O239": [-3.24, -0.75, -1.33], "O212": [1.02, 3.25, 1.61], "O224": [0.2, 3.7, -0.94], "O240": [-2.72, 1.74, 2.21], "O257": [-3.86, -0.46, 1.22], "Si187": [-2.69, 2.87, 1.08]}}, "change of HSE06's formation energy in a cell of twice the area, eV": 0.02}], "to_add_to_HSE06's_formation_energies_eV": {"with Si from amorphous SiO₂ that is in equilibrium with the element O": -8.58}, "charges_tried_and_not_held": {"HSE06": {"+3": "a hole lay in the stack's own filled states, wholly or in part"}, "r²SCAN": {"+3": "a hole lay in the stack's own filled states, wholly or in part"}}, "agreement_of_the_functionals": {"formation_energies_of_one_sign": "4 of 4"}, "run_times": ["r²SCAN relaxation in our DFT code (266 atoms): 43 s on 16 vCPUs (AMD EPYC).", "search of the defect's forms with the learned potential PET-MAD, 2 runs (266 atoms): 240 to 332 s each on 16 vCPUs (AMD EPYC).", "r²SCAN single point with a search for lower states in our DFT code (266 atoms): 146 s on 16 vCPUs (AMD EPYC).", "r²SCAN rough single points on the proposed forms in our DFT code, 3 runs (266 atoms): 54 to 196 s each on 16 vCPUs (AMD EPYC 9755).", "r²SCAN relaxation in our DFT code, 24 runs (266 atoms): 12 to 43 s each on one H100.", "relaxations with a learned potential, and not DFT, 6 runs (266 atoms): 4 to 16 s each on one shared H100.", "r²SCAN single point with a search for lower states in our DFT code, 4 runs (266 atoms): 13 to 20 s each on one H100.", "HSE06 relaxation in our DFT code, 12 runs (266 to 532 atoms): 20 to 166 s each on one H100.", "HSE06 single point with a search for lower states in our DFT code (266 atoms): 35 s on one H200.", "HSE06 single point with a search for lower states in our DFT code, 9 runs (266 atoms): 38 to 100 s each on one H100.", "HISS single point with a search for lower states in our DFT code, 5 runs (266 atoms): 53 to 80 s each on one H100.", "TASK single point with a search for lower states in our DFT code, 4 runs (266 atoms): 13 to 17 s each on one H100.", "TASK single point with a search for lower states in our DFT code (266 atoms): 122 s on 16 vCPUs (AMD EPYC).", "HSE06 relaxation in our DFT code (532 atoms): 41 s on one H200."]}